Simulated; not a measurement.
{"formula": "Sr3Ga2N4", "space_group": "Pnna", "property": "band gap under pressure", "method": {"name": "r²SCAN, from cells of slightly less and more volume with the shape and atoms relaxed, at 0 K", "program": "dft", "known_error": "In our tests of r²SCAN on nine mostly stiff crystals without moments, the gap's dE/d ln V was on average 1.0 eV from the measured one and its dE/dP 7 meV per GPa, though a soft crystal's error per GPa can be many times that."}, "notes": ["The remaining notes are on the crystal's structure and ground state.", "The gap in r²SCAN is typically 20 to 30% too narrow, by our tests."], "caution": "Some of these results are doubtful; see the notes after them.", "values": {"gap_slope_with_pressure_meV_per_GPa": null, "gap_slope_with_log_volume_eV": null, "least_direct_gap_slope_with_log_volume_eV": -4.72, "hydrostatic_bulk_modulus_GPa": 88.5}, "structure": {"cell": {"a": 5.943, "b": 10.257, "c": 9.535}, "sites": [["Sr", "4c", 0.25, 0, 0.0959], ["Sr", "8e", 0.1093, 0.1545, 0.4126], ["Ga", "4c", 0.25, 0, 0.7704], ["Ga", "4d", 0.6612, 0.25, 0.25], ["N", "8e", 0.0079, 0.0955, 0.6684], ["N", "8e", 0.1254, 0.6469, 0.6245]], "relaxed_in": "r²SCAN", "starting_structure": "a measured one from the Crystallography Open Database"}, "ground_state": {"method": "r²SCAN", "program": "dft", "energy_above_hull_meV_per_atom": 0, "band_gap_eV": 2.15, "magnetic_order": "none"}, "notes_on_the_results": {"notes": ["With 2% less and more volume (steps of 0.02 in ln V), and the shape and atoms relaxed, the pressure changes by +1.86 and −1.68 GPa, which is a bulk modulus of 88.5 GPa. Each 1% of volume changes a by 0.23%, b by 0.33% and c by 0.44%.", "The r²SCAN gap changes by +79 meV when squeezed and by −93 meV when stretched. Those make no single slope, as the top of the valence bands moves to another k-point when squeezed. The squeezed side alone gives a dE/d ln V of −3.93 eV and the stretched side −4.66, and neither counts as a result.", "The least direct gap changes by +95 meV when squeezed and by −94 meV when stretched, so its dE/d ln V is −4.72 eV and its dE/dP is 53.4 meV per GPa.", "The remaining notes are on the crystal's structure and ground state.", "Learned potentials relaxed some other structures of this formula and put them higher, and DFT didn't calculate them, so one may still be lower."]}, "run_times": {"this_property": ["r²SCAN relaxation in a fixed cell, 6 runs (36 atoms, 72 k-points): from 17 s (2 steps) to 46 s (4 steps) on 16 vCPUs (AMD EPYC), summing to 3.5 min.", "r²SCAN single point with band energies, 3 runs (36 atoms, 16 k-points): from 27 s to 31 s (both of those: bands at 68 k-points) on 16 vCPUs (AMD EPYC), summing to 89 s.", "Together these used 79 vCPU-minutes."]}}